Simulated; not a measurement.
{"formula": "InSe", "space_group": "P6_3/mmc", "property": "core-level shift in X-ray photoemission", "of": {"line": "Se 3d", "reference": "2H-NbSe₂, in space group 194"}, "method": {"name": "r²SCAN without spin–orbit coupling, with a core electron taken out of one atom in a supercell of 72 atoms, and the valence electrons relaxed (ΔSCF). Our own script subtracts the reference crystal's result", "program": "VASP 6.6.1, with our DFT code and pydefect 0.10.1 for a charged supercell's images", "known_error": "In our tests on 31 lines of mostly covalent crystals with a gap and no oxygen or halogen, it missed the measured shifts by 0.3 eV on average, usually too high, and by about 0.9 in diamond, AlN and ZnS, while in ionic oxides most shifts were about 1 eV too high."}, "notes": ["The hole leaves the supercell charged. The screening part includes a correction of +0.21 eV for its periodic images, with the electrons' permittivity of 6.8 to 7.2 that our DFT code gives in r²SCAN.", "Counted from the valence band's top, as the known error's measurements of such crystals are too, a shift tells as much of that top as of the atom's charge. Counted from the Fermi level, as most spectra are, the line would lie higher by up to that top's real distance from the conduction band. The top is r²SCAN's, whose error differs between kinds of state, so a small shift between two crystals with unlike tops may be the functional's.", "A positive shift is a higher binding energy than the reference's. The initial-state part is from the level's depth in the ground state, and the screening part is positive where the hole is screened less well than in the reference. Satellites, vibrations and surfaces are left out.", "The level's depth is from the crystal's own cell, and the screening part from two runs of the supercell with the same settings, with the hole and without. There the hole's atom is a species of its own, and the others may have softer PAW files.", "The reference was calculated at its measured structure."], "caution": "The crystal's structure or ground state is in some doubt; see the notes after the results.", "structure": {"cell": {"a": 4.017, "c": 16.931}, "sites": [["In", "4f", "1/3", "2/3", 0.1677], ["Se", "4f", "1/3", "2/3", 0.5928]], "relaxed_in": "r²SCAN+rVV10", "starting_structure": "a calculated one from the Materials Project"}, "values": {"binding_energy_from_the_valence_band_top_eV": 53.8, "binding_energy_shift_eV": 0.7, "initial_state_part_eV": 0.19, "screening_part_eV": 0.52, "counted_from": "the valence band's top", "reference_counted_from": "the Fermi level"}, "ground_state": {"method": "r²SCAN+rVV10", "program": "our DFT code", "energy_above_hull_meV_per_atom": 0, "magnetic_order": "none"}, "notes_on_the_results": {"notes": ["The remaining notes are on the crystal's structure and ground state.", "At its size, the gap in r²SCAN+rVV10 is typically 20 to 40% too narrow, by our tests, and can be under half the real one."]}, "run_times": {"this_property": ["Our DFT code, r²SCAN DFPT permittivity and Born charges with their ground state (8 atoms, 243 k-points, further k-points of its own for the field's response): 22 s on 16 vCPUs (AMD EPYC).", "pydefect, image-charge correction: 2 s on 4 vCPUs (AMD EPYC).", "Its runs, timed or not, include those on its reference."]}}